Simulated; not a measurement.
{"formula": "Mg3CuAu2", "space_group": "Cmmm", "property": "plasma frequency and Fermi velocity", "method": {"name": "r²SCAN", "program": "The DFT code and BoltzTraP2 26.3.1", "known_error": "In our tests on 28 metals, its plasma frequencies missed the measured ones by 13% in the median and were mostly too high, most of all in the magnets Fe and FeSn, at 1.7 and 2.6 times the measured."}, "notes": ["BoltzTraP2 interpolated the bands from 860 irreducible k-points. The sums over the Fermi surface are at 300 K, without spin–orbit coupling. The plasma frequency is Drude's, unscreened. All electrons are taken to have one mean free path λ, which isn't calculated. Correlations that make electrons heavier are left out."], "structure": {"cell": {"a": 4.517, "b": 13.569, "c": 3.283}, "sites": [["Mg", "2a", 0, 0, 0], ["Mg", "4i", 0, 0.3358, 0], ["Cu", "2c", 0.5, 0, 0.5], ["Au", "4j", 0, 0.1637, 0.5]], "relaxed_in": "r²SCAN", "starting_structure": "a calculated one from the Alexandria database"}, "values": {"plasma_frequency_eV": 7.9, "rms_fermi_velocity_1e5_m_per_s": 12.2, "resistivity_times_mean_free_path_1e-16_ohm_m2": 9.93, "lowest_plasma_frequency_eV": 7.72, "highest_plasma_frequency_eV": 8.04, "resistivity_times_mean_free_path_along_best_axis_1e-16_ohm_m2": 9.67, "resistivity_times_mean_free_path_along_worst_axis_1e-16_ohm_m2": 10.3}, "ground_state": {"method": "r²SCAN", "program": "dft", "energy_above_hull_meV_per_atom": 41, "magnetic_order": "none"}, "notes_on_the_results": {"notes": ["The plasma frequency is 8.04 eV along a, 7.95 along c and 7.72 along b, with a root mean square of 7.90. On their own k-mesh, these sums have 0.27 states per eV and atom at the Fermi level.", "The resistivity times λ is 9.67 × 10⁻¹⁶ Ω m² along a, 9.86 along c and 10.3 along b, with a harmonic mean of 9.93."]}, "run_times": {"this_property": ["r²SCAN single point with band energies (6 atoms, 432 k-points, bands at 132 k-points): 14 s on 4 vCPUs (AMD EPYC).", "r²SCAN single point with band energies, 4 runs (6 atoms, 432 k-points): from 7 s (bands at 320 k-points) to 11 s (bands at 860 k-points) on 16 vCPUs (AMD EPYC), summing to 36 s.", "BoltzTraP2, band interpolation and Boltzmann transport, 3 runs (6 atoms): from 13 s (5 bands, 132 irreducible k-points) to 23 s (6 bands, 860 irreducible k-points) on 4 vCPUs (AMD EPYC), summing to 51 s.", "Together these used 14 vCPU-minutes."]}}